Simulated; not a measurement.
{"formula": "WRu7", "space_group": "P-6m2", "property": "surface energy and work function", "of": {"face": "(0 0 0 1)", "terminations": ["4 Ru, with WRu3 at 2.15 Å beneath it as cut", "WRu3, with 4 Ru at 2.15 Å beneath it as cut"]}, "method": {"name": "r²SCAN on a slab", "program": "dft", "known_error": "In our r²SCAN tests, work functions were 0.2 eV too low on average and up to 0.7 (37 faces of 16 crystals), and five elements' mean surface energies within 21% of measurement; compounds' are untested."}, "notes": ["The surface stress is rough: in our test on one face of a metal, it went from 0.8 to 1.9 N/m with the mesh and the thickness.", "The cut breaks 35.1 Ru–Ru (2.64 to 2.67 Å) and 11.7 W–Ru (2.68 Å) bonds per nm², for the two new faces together.", "The slab's two sides differ, so its energy and stress are their means, and any pair of numbers is in the order of the terminations.", "The slab is bare and stoichiometric. A learned potential (PET-OMat) chose its cut and starting positions, from which r²SCAN relaxed it, with its middle held. A reconstruction may have been missed, and no other thickness was tried.", "The values leave out spin–orbit coupling."], "values": {"mean_surface_energy_J_per_m2": 2.78, "work_function_eV": [4.78, 4.92], "mean_tensile_surface_stress_averaged_over_directions_N_per_m": 2.8, "outer_atoms_move_out_from_slab_middle_A": [{"Ru": -0.1}, {"W": -0.12, "Ru": -0.06}]}, "structure": {"cell": {"a": 5.44, "c": 4.299}, "sites": [["W", "1a", 0, 0, 0], ["Ru", "1d", "1/3", "2/3", 0.5], ["Ru", "3j", 0.4966, 0.5034, 0], ["Ru", "3k", 0.8309, 0.1691, 0.5]], "relaxed_in": "r²SCAN", "starting_structure": "an ordered model of a disordered alloy, made by putting other elements into a structure from the Materials Project or the Crystallography Open Database and relaxing it with the learned potential PET-OMat", "slab": {"atoms": 24, "thickness_A": 12.9, "surface_cell": {"a": 5.44, "b": 5.44, "gamma": 120.0}}}, "ground_state": {"method": "r²SCAN", "program": "dft", "energy_above_hull_meV_per_atom": 0, "magnetic_order": "none"}, "run_times": {"this_property": ["The learned potential PET-OMat, first guess at the structure, which DFT may not use (8 atoms): 12 s on 4 vCPUs (AMD EPYC).", "The learned potential PET-OMat, screening and relaxations of candidate slabs, 3 runs (at most 112 atoms): from 49 s (1 face) to 2.4 min (12 faces) on 16 vCPUs (AMD EPYC), summing to 4.2 min.", "r²SCAN relaxation in a fixed cell, 4 runs (cell with vacuum): from 25 s (24 atoms, 49 k-points, 5 steps) to 79 s (32 atoms, 49 k-points, 7 steps) on 16 vCPUs (AMD EPYC), summing to 3.4 min.", "r²SCAN single point, 4 runs (cell with vacuum): from 18 s (24 atoms, 100 k-points) to 56 s (32 atoms, 100 k-points) on 16 vCPUs (AMD EPYC), summing to 2.7 min.", "r²SCAN single point, 3 runs (8 atoms): from 20 s (1,600 k-points) to 2.4 min (2,100 k-points) on 4 vCPUs, summing to 3.9 min.", "Together these used 3.0 vCPU-hours.", "These runs were for 4 cuts of its faces together."]}}